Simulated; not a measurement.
{"formula": "SmRhSi3", "space_group": "I4mm", "property": "orbital make-up of the electronic states", "method": {"name": "r²SCAN, with Löwdin's projections of the states", "program": "our DFT code", "known_error": "In our tests on 61 crystals, our DFT code and VASP agreed within 0.05 eV on a centre and 1 point on a share nine times in ten, but another choice of orbitals often changes a share by 10 to 60% of itself, and typically moves a centre by 0.1 eV, or by 0.3 for an early metal's d and 0.7 for a metal's p."}, "notes": ["Our DFT code projects the states on free atoms' orbitals, made orthogonal by Löwdin's method, and our own script averages over energy, so counts and shares are approximate.", "A shell's centre is the mean energy of the middle 80% of its filled states, over all its element's atoms, and its marks are the means around their 10% and 90% points. Its count includes its share of the bonds, so a formally empty shell has one too.", "Energies are from the Fermi level, and states are counted down to −12 eV, or −17 for Sm 5d and Si 3p. A shell may have gaps between its marks, so its centre is a mean and needn't be a level. Weight in a distant band can pull a mark far out, and the centre too.", "Densities of states are of both spins, and are converged to about 5%, except beside narrow peaks and in dips. Those at the Fermi level are averaged over about 0.1 eV, so beside a steep edge they take in its tail.", "The rest of the states lies in shells that aren't named, such as most elements' outer s, or in no orbital, as between the atoms. Most metals' empty p shells aren't projected on, so their neighbours' counts and shares take in part of that weight.", "The d shell of Sm is wide enough to take in part of the neighbours' states, so its weight in the filled states and at the Fermi level can be too high.", "The remaining notes are on the crystal's structure and ground state.", "Sm is calculated as trivalent, with its 4f electrons held in the core, so their moment and levels are left out. Its PAW file is pslibrary's, regenerated with an added f projector that was set by agreement with VASP."], "structure": {"cell": {"a": 4.197, "c": 9.775}, "sites": [["Sm", "2a", 0, 0, 0], ["Rh", "2a", 0, 0, 0.3454], ["Si", "2a", 0, 0, 0.5849], ["Si", "4b", 0, 0.5, 0.2357]], "relaxed_in": "r²SCAN", "starting_structure": "a calculated one from the Materials Project"}, "values": {"filled_shells": {"Sm 5d": {"electrons_per_atom": 2.3, "centre_eV": -3.33, "lower_mark_eV": -8.6, "upper_mark_eV": -0.8}, "Rh 4d": {"electrons_per_atom": 8.4, "centre_eV": -3.79, "lower_mark_eV": -5.9, "upper_mark_eV": -1.8}, "Si 3p": {"electrons_per_atom": 2.7, "centre_eV": -4.17, "lower_mark_eV": -8.7, "upper_mark_eV": -1.2}}, "states_at_the_fermi_level_per_eV_per_atom": 0.31, "mean_states_per_eV_per_atom_in_ranges_from_the_fermi_level": {"−1.5 to 0 eV": 0.33, "−0.3 to 0 eV": 0.28, "0 to 0.3 eV": 0.31, "0 to 1.5 eV": 0.3}, "shares_at_the_fermi_level_percent": {"Si 3p": 43, "Sm 5d": 20, "Rh 4d": 18, "the rest": 18}, "states_at_the_fermi_level_per_eV_per_atom_of_its_element": {"Sm 5d": 0.32, "Rh 4d": 0.28, "Si 3p": 0.22}}, "ground_state": {"method": "r²SCAN", "program": "our DFT code", "energy_above_hull_meV_per_atom": 0, "magnetic_order_without_4f_moments": "none"}, "notes_on_the_results": {"notes": ["Within 1.5 eV of the Fermi level the density of states, per eV and atom and averaged over about 0.1 eV, is highest (0.54) at the lower end of that range. Within 1.5 eV of the Fermi level it is lowest (0.26) at −0.40 eV."]}, "run_times": {"this_property": ["Our DFT code, r²SCAN single point with density of states (5 atoms, 9×9×9 k-mesh, 17×17×17 k-mesh for the density of states): 39 s on 4 vCPUs (AMD EPYC)."]}}